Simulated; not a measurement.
{"formula": "Mn2CoSn", "space_group": "Imm2", "property": "dilute substitutional solute", "of": {"solute": "Si"}, "method": {"name": "r²SCAN supercell, relaxed in a fixed cell and corrected for its strain", "program": "dft", "known_error": "In pure non-magnetic metals, plain r²SCAN missed 22 measured heats of solution by 0.13 eV on average and up to 0.5, 32 changes of volume by 0.6 Å³ and up to 3.8, with transition metals' the worst, and 18 bindings with a vacancy by 0.07 eV and up to 0.2, and all three heats at saturation were 0.3 to 0.7 eV too high; no compound was checked; no magnet was checked in this functional."}, "notes": ["One atom of Si took the place of one of Sn or Co or Mn in an antiferromagnetic supercell of 64 atoms that repeats every 10.8 Å, and the atoms were relaxed in the fixed cell. Each of four unlike sites was calculated.", "An element's sites are numbered in the order in which the structure lists them.", "The values leave out spin–orbit coupling.", "The remaining notes are on the crystal's structure and ground state.", "r²SCAN puts the magnetic metals Cr, Fe and Co too low in energy beside many of their compounds, so one that has been made can seem unstable, most of all where that element is among its competing phases. r²SCAN puts grey tin, the reference for Sn, about 0.1 eV per atom too far below white tin, the metal (against the real difference in Mehl et al., arXiv:2010.07168). So a metal's formation energy can be about 0.1 eV too high for each Sn atom, as our fit to measured intermetallics also finds, with a wide scatter. That changes its energy above the hull only where elemental Sn is a competing phase.", "r²SCAN can give a metal moments that are too large, or that the real one lacks, and can choose the wrong order.", "r²SCAN's large moments on Mn made several metals' volumes over 5% too large in our tests."], "caution": "The crystal's structure or ground state is in some doubt; see the notes after the results.", "values": {"replaces": "Sn", "heat_of_solution_from_its_element_eV": -0.53, "chemical_potential_of_the_replaced_atom_for_that_heat_from_its_element_eV": 0.0, "heat_of_solution_at_saturation_eV": 0.38, "change_of_volume_Å3_per_solute_atom": -10.5}, "structure": {"cell": {"a": 3.53, "b": 4.175, "c": 8.188}, "sites": [["Mn", "2a", 0, 0, 0], ["Mn", "2b", 0, 0.5, 0.2531], ["Co", "2a", 0, 0, 0.515], ["Sn", "2b", 0, 0.5, 0.7606]], "relaxed_in": "r²SCAN", "starting_structure": "a calculated one from the Materials Project"}, "ground_state": {"method": "r²SCAN", "program": "dft", "energy_above_hull_meV_per_atom": 142, "magnetic_order": "antiferromagnetic"}, "notes_on_the_results": {"notes": ["Its heat of solution on Sn is −0.53 eV, counted from Si (space group Fd-3m), so dissolving it gives off heat. By these energies the host lies above a mixture of other phases, and so can't grow in equilibrium. The conditions that those would set stand in for its growth, and of them the one that favours the solute most is taken, with a chemical potential, counted from the element at 0 K, of 0.00 eV for Sn, in equilibrium with elemental Sn. The heat would be 0.32 eV on Co, 0.70 eV on Mn1 and 0.87 eV on Mn2, in the growth that favours each. So those differences needn't be site preferences. The Si prefers the site of Sn to that of Co by 0.85 eV where the host is grown poorest in Sn or Co, and the site of Sn to that of Co by 1.20 eV where it is poorest in Mn. At saturation the heat on Sn is 0.38 eV, with chemical potentials, counted from the elements at 0 K, of −0.91 eV for Si and 0.00 eV for Sn, in equilibrium with elemental Sn, solid Mn₂Co from our own calculations, solid Mn₃Sn₂ from the Materials Project and solid Co₂MnSi from the Materials Project. That heat depends on how stable solid Mn₂Co really is, for which only a predicted structure was used. The higher the heat at saturation, the less dissolves. The host lies 142 meV per atom above its competing phases of other formulas, and is taken as level with them for the chemical potentials, which is a convention: setting them by the host and some of those phases could move a heat by many times that much.", "With the Si on Sn, relaxing moves the nearest atoms: 4 Co by between 0.11 Å inwards and 0.01 Å outwards; 8 Mn by 0.04 to 0.17 Å inwards. The Si ends 0.12 Å off the site, and as nearest neighbours has 4 Co at 2.53 to 2.99 Å and 8 Mn at 2.61 to 2.74 Å. By the cell's stress and the host's bulk modulus, each atom of Si would shrink the crystal by 10.5 Å³, or 70% of a mean atom's volume. For the fixed cell's strain, 0.02 eV has been taken off its energy there. For a large misfit, larger cells changed the heats by up to 0.2 eV in our three tests, and may change them by more. The Si itself has next to no moment. The cell has a net moment of 0.14 μB.", "On Co the Si would change the volume by +4.2 Å³, has next to no moment, and has 8 Mn at 2.59 to 2.90 Å and 4 Sn at 2.90 to 2.94 Å. On Mn1 it would change the volume by −0.4 Å³, has a moment of 0.10 μB, and has 4 Mn at 2.54 to 2.92 Å, 4 Co at 2.65 Å and 4 Sn at 2.89 to 2.97 Å. On Mn2 it would change the volume by −0.2 Å³, has next to no moment, and has 4 Co at 2.48 to 2.94 Å, 4 Mn at 2.59 to 2.97 Å and 4 Sn at 2.78 Å.", "No site between the atoms was calculated. Each cell was relaxed again after the Si had been pushed 0.3 Å off its place, so that no symmetry could hold it. That gained no more than 0.02 eV. A lower form may still have been missed. Zero-point motion and the entropy of vibrations are left out.", "The remaining notes are on the crystal's structure and ground state.", "The crystal's relaxation began in space group F-43m with 4 atoms in the primitive cell, and didn't keep that symmetry.", "Against the structure on which the magnetic orders were first compared, the lowest one's relaxation strains the crystal by up to 26.4% and shifts atoms by up to 0.05 Å."]}, "run_times": {"this_property": ["Choice of a supercell: 2 s on 16 vCPUs (AMD EPYC).", "r²SCAN single point (8 atoms, 1,152 k-points, spin-polarised): 22 s on 16 vCPUs (AMD EPYC).", "r²SCAN single point, 6 runs (spin-polarised): from 15 s (8 atoms, 1,152 k-points) to 5.2 min (64 atoms, 144 k-points) on 16 vCPUs (AMD EPYC), summing to 20 min.", "r²SCAN relaxation in a fixed cell, 12 runs (64 atoms, 16 k-points, spin-polarised): from 78 s (4 steps) to 3.2 min (5 steps) on 16 vCPUs (AMD EPYC), summing to 25 min.", "Together these used 12 vCPU-hours.", "Its runs, timed or not, include those on the perfect crystal, but not any shared ones behind its elements' energies and its competing phases."]}}